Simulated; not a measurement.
{"formula": "ZrAu2", "space_group": "I4/mmm", "property": "relaxed structure and ground state", "method": {"name": "optB88-vdW", "program": "VASP 6.6.1", "in_general": "The crystal is relaxed with density functional theory in VASP, a plane-wave PAW code, using optB88-vdW, a nonlocal van der Waals functional, with spin. DFT starts from a learned potential's guess (PET-MAD or PET-OMat) where that lies near the starting structure, and from the starting structure too where the guess goes far. A few collinear magnetic orders are tried wherever a moment survives, and the relaxation keeps the starting symmetry unless such an order lowers it. All this is at 0 K, for perfectly ordered crystals, without zero-point energy, spin–orbit coupling or a Hubbard U. VASP gives the energies, forces and stresses, and our own optimiser moves the atoms and the cell, with the stress corrected for the finite cutoff."}, "values": {"volume_Å3_per_atom": 19.04, "density_g_per_cm3": 14.1, "formation_energy_eV_per_atom": -0.636, "band_gap_eV": 0.0, "magnetic_order": "none"}, "structure": {"cell": {"a": 3.596, "c": 8.833}, "sites": [["Zr", "2a", 0, 0, 0], ["Au", "4e", 0, 0, 0.3326]], "relaxed_in": "optB88-vdW", "starting_structure": "a calculated one from the Materials Project", "before_relaxation": {"space_group": "I4/mmm", "cell": {"a": 3.57, "c": 8.831}, "sites": [["Zr", "2a", 0, 0, 0], ["Au", "4e", 0, 0, 0.3317]]}}, "notes_on_the_results": {"notes": ["Relaxed ZrAu₂: space group I4/mmm, 3 atoms in the primitive cell, 19.04 Å³ per atom, 14.10 g/cm³", "Neighbours: Zr has 10 Au at 2.94 Å and 4 Zr at 3.60 Å. Au has 5 Au (4 at 2.93 and 1 at 2.96 Å) and 5 Zr at 2.94 Å.", "Formation energy: −0.636 eV per atom, from hcp Zr (space group P6_3/mmc) and fcc Au (space group Fm-3m).", "Magnetism: no moments. No lower state came from starting with parallel spins. The first, coarse run had moments, which died in the relaxation.", "Band gap (optB88-vdW): none, so it is a metal. The density of states at the Fermi level, averaged over about 0.1 eV, is 0.65 per eV per atom."]}, "run_times": {"this_calculation": ["VASP, optB88-vdW single point, 3 runs (3 atoms, light settings): from 21 s (400 k-points) to 50 s (400 k-points, spin-polarised) on 16 vCPUs (Intel Xeon), summing to 1.7 min.", "The learned potential PET-OMat, finite-difference Hessian to precondition DFT's relaxation, 3 runs (3 atoms): 9 to 17 s each on 4 vCPUs (AMD EPYC), summing to 36 s.", "VASP, optB88-vdW relaxation, 3 runs (3 atoms, 3 steps): from 2.0 min (400 k-points, spin-polarised) to 2.5 min (1,944 k-points) on 16 vCPUs (Intel Xeon), summing to 6.7 min.", "VASP, optB88-vdW single point with band energies (3 atoms, 864 k-points, bands at 184 k-points): 50 s on 16 vCPUs (Intel Xeon).", "Together these used 2.5 vCPU-hours."]}}